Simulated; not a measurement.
{"title": "Selective deposition: HfCl₄ [hafnium tetrachloride] on a layer of the inhibitor CF₃COOH [trifluoroacetic acid] on amorphous Si₃N₄ with 4.3 NH₂ and 4.3 NH per nm²", "layer": {"each_molecule_binds_by": "CF₃COOH + NH₂* → C₂O₂F₃* + NH₃", "molecules_in_the_full_cell": 4, "molecules_per_nm2": 3.4, "note": "The layer is taken as given here, whether or not it would form and last at a process's temperature."}, "notation": "A star marks what is bound to the surface, and an inhibitor's group is written as its formula in square brackets.", "series": [{"series": "Selective deposition: HfCl₄ [hafnium tetrachloride] on a layer of CF₃COOH [trifluoroacetic acid] on each surface", "what_changes": "the surface"}, {"series": "Selective deposition: each precursor on a layer of CF₃COOH [trifluoroacetic acid] on amorphous Si₃N₄ with 4.3 NH₂ and 4.3 NH per nm²", "what_changes": "the precursor"}, {"series": "Selective deposition: HfCl₄ [hafnium tetrachloride] on a layer of each inhibitor on amorphous Si₃N₄ with 4.3 NH₂ and 4.3 NH per nm²", "what_changes": "the inhibitor"}], "method": {"slab": "The slab was cut from a glass that learned NEP potentials quenched from the melt, and that r²SCAN+rVV10 relaxed to zero stress. Its lower part is held, and the cut bonds there are capped with H. The learned PET-MAD-S 1.6 annealed both the glass and the slab's top, and r²SCAN+rVV10 then chose among several forms. Learned potentials proposed the layer's packing. For this record DFT relaxed all but the 39 held atoms of the slab's 121 (Si₃₁C₈H₂₀N₄₂O₈F₁₂), in a periodic cell of 10.73 by 10.87 Å at 87° (1.16 nm²) that is 27.5 Å high. Those atoms and that height are the full layer's.", "dft": "Plane-wave PAW DFT, with a cutoff of 570 eV (around which the plane waves fade out), the Γ point alone, Gaussian smearing of 0.01 eV and a dipole correction. Each gas is one molecule in a box, at the same cutoff. Structures were converged on r²SCAN+rVV10's own forces, to 0.05 eV/Å, or at worst 0.1, unless a doubt says otherwise, by our optimiser, in which a learned potential only chooses the next point. Each energy is then a single point with a search for lower electronic states, magnetic ones included. The values in HSE06-D3(BJ), optB88-vdW, rev-vdW-DF2 and ωB97M-V are such single points on r²SCAN+rVV10's structures, and not those methods' own minima or saddles.", "search": "The structures were proposed by the potential PET-MAD (PET-MAD-S 1.6, learned from r²SCAN without spin), with D3(BJ) added. For binding, the whole precursor was dropped on the layer from up to 32 starts, and the lowest were briefly annealed with the layer. A reaction's own start counts as bound too, unless the potential's way in to it has a hump that would hinder it. A lower start behind such a hump is noted, or listed as a reaction if it binds by over 1.8 eV. Each search's energies count from the lowest, in DFT, of a few forms of the layer alone, among them any lower one that it had itself made. These reactions were searched, unless a note says otherwise: the sort that is fastest on the clean face and up to two others, at the roomiest places that the layer leaves, and the likeliest of a few sorts of attack on the inhibitor. For each, the precursor was lowered into the layer from up to 32 starts, held with its bonds half made, and annealed. The lowest structures were climbed to saddles, or scanned along those bonds. Where the top was low, the precursor was also drawn back out by stages, to look for a higher point on its way in. DFT then converged the best path's top and its products, but didn't follow the path between them. A saddle has a negative curvature in DFT along the reacting bonds, and may have soft unstable motions besides. Where none was reached, the top is a structure that springs held, without the springs' energy, which can lie above or below the true saddle. Where the way in has a top too, the values are for the one whose free energy at 500 K is estimated to be higher, and each rate takes whichever is higher by its own method and temperature. A second learned potential also annealed some of the best structures, and its structure is used where DFT found that clearly lower. A lower pose or path, or another reaction altogether, may exist.", "warnings": "The optimiser's points go through the program's interface for dynamics, which can warn of a trajectory's energy whenever the search jumps to an unrelated structure. A real change of electronic state at a given structure shows against its single point, and is then listed as a doubt.", "states": "All of these are r²SCAN+rVV10's, unless a key names another method. An atom's number is its place in the cell, and a bonded neighbour is any atom within about 1.3 times the sum of the covalent radii, which at a saddle can be a mere contact. Energies count from the surface before the step, with any arriving gas far away. A slab's gap and edges are those of the whole thin slab at its k-points, surface states and underside included, so they aren't the material's own. The dipole is the whole cell's, and is positive where its positive end is on top. The room above a site is the mean distance to the inhibitors' nearest heavy atom from points 1.5, 3 and 4.5 Å above it, each counted up to 6 Å. Positions are those of the precursor and the atoms that hold it, with the vacuum along +z.", "rates": "Rates are by transition-state theory, from each named method's energies on r²SCAN+rVV10's structures, with a value for each temperature. The spread is the range of the methods' logarithms. rev-vdW-DF2 and optB88-vdW are close kin, so their agreement shows little. Gases are ideal, with their translation, rigid rotation, symmetry number and spin. Calculated vibrations are r²SCAN+rVV10's harmonic ones, of the whole molecule and of the surface's light atoms that it engages. A small imaginary one counts as real, and any under 50 cm⁻¹ is raised to that. Vibrations from the clean face are r²SCAN+rVV10's harmonic ones for the same sort of state without the inhibitor, so they leave out any entropy that crowding takes. Estimated vibrations come from a rule of ours, which turns a gas's rigid motions into soft vibrations and is fitted to calculated ones, so their prefactors are only typical ones. On 919 calculated states, most of them outside that fit, it misses the free energy's thermal part by 12% on average (about 13-fold in a rate at 280 °C), and by far more with bulky ligands, so it's shifted to match a like calculated state where there is one. Every site is taken to cover 0.2 nm², to match the calculated one, to ignore its neighbours and to trap each molecule that strikes it while it's empty. Desorption follows from that by detailed balance. “At once” marks a constant over kT/h, about 10¹³ s⁻¹, where this theory fails and no spread is given. A reaction's rate is how fast an unreacted site is converted for good, if that were its only reaction. A product can fall back until its by-product leaves, or until a further step uses it up, which is assumed to take a second. Only the time that a site spends unreacted is counted, so a rate can exceed that step's. The rate includes the wait for a molecule, so it can't exceed the collisions, and methods that all reach that limit may still differ on the barrier. Tunnelling, other conformers and a weakly bound molecule's free gliding are left out, so the spread isn't the whole error. These are single steps on an ideal face, and not rates of growth."}, "known_errors": ["This method's transition states missed our check against measurements: r²SCAN+rVV10 put 18 of 19, mostly of small molecules on silicon and metals, lower against the gas than experiments do, and was off by 0.38 eV on average (76% of their mean size, or 3.7 decades in a rate at 250 °C), and rev-vdW-DF2 by 0.30 eV (59%). A second check judged r²SCAN+rVV10's mean errors by pass marks that we fixed beforehand. Its measurements are mostly of small molecules, and its desorptions mostly of weakly bound ones, near 200 K. The 55 free-energy barriers to desorption from metals were 22% off, mostly too high, which passes, but is no better than guessing one value for all (rev-vdW-DF2 was 30% off, mostly too low, and misses). Without Au and Ag r²SCAN+rVV10's error is 32%, which would miss. The 31 on bare oxides and graphite were 18% off, which passes (rev-vdW-DF2 was 29% off, and misses). The 20 prefactors of desorption were 1.5 decades off, mostly too high, which only just passes, but is no better than guessing one value for all. The 16 free-energy barriers to a first reaction on metals were 26% off, mostly too low, which misses (rev-vdW-DF2 was 26% off, mostly too low, and misses). The 14 free-energy barriers to a layer's decomposition on metals were 51% off, mostly too high, which misses, and is no better than guessing one value for all (rev-vdW-DF2 was 50% off, and misses). The worst was four times too high, in a perfect layer that left its fragments no free site, and 3 more layers gave no value. The 10 chances that a precursor reacts at a collision were 4.2 decades off, too high in 8, which misses, and is no better than guessing one value for all (rev-vdW-DF2 was 4.0 decades off, too high in 8, and misses). About half of those references are our estimates from the dose that saturates a face, whereas the calculation is for its best site. The 12 chances that H₂ or CH₄ reacts at a collision with a metal were 1.6 decades off, too high in 12, which passes (rev-vdW-DF2 was 1.0 decades off, too high in 10, and passes). The 43 full layers' densities were 27% off, which misses. On metals the outcome was right for 42 of 43 molecules that react on heating, and 18 of 27 that leave whole, which misses. Another 5 of its slowest cases hadn't ended. No rate was checked for a precursor of Mo, Ru or Hf, on a native oxide, or for any precursor on a layer.", "The layer is one packing in a small periodic cell, on an ideal slab, and a missing molecule repeats in every cell. A real layer has a range of gaps, and boundaries and dirt, and can spread aside to make room. A co-reactant can also change it, as by hydrolysing a silane's remaining ligands. So these numbers don't say whether a real film grows. No barrier in a layer has been checked against a measurement.", "Forty cases on layers were searched again, from another seed and with twice the effort. In r²SCAN+rVV10, 76 bound states moved by 0.06 eV on average (5% of the binding), and three were lower by 0.2 to 0.9 eV. 126 reactions' tops moved by 0.15 eV (13% of their mean distance from the gas's level): 12 were lower by 0.2 to 1.3 eV, and 14 higher by 0.2 to 1.0. So the fastest rate at 250 °C moved over a hundredfold on 17 of 75 faces. Both searches share their potentials and their rules for sites, and can miss the same path.", "Outside the rates, energies are electronic ones, extrapolated to no smearing, with no zero-point, thermal or entropy terms and no spin–orbit coupling. They hold for this slab and coverage, and the slab's size wasn't varied for this case.", "These are calculated steps on ideal slabs, and no forecast of whether or where a film grows, even where the methods agree. A rule that we built on such steps called 22 of 50 published cases of selective deposition rightly (44%), where always saying “no selectivity” gets 25.", "The Si₃N₄ slab isn't in its lowest form. The values here count from the slab as it was prepared, unless they say otherwise."], "doubts": ["This is one patch of 1.2 nm² of one glass, whose sites differ from each other and from other patches'. Its top has tetrahedra that share an edge, which may be unusually reactive."], "on_the_full_layer": {"the_layer_alone": {"room_above_the_roomiest_site_Å": 2.9, "gap_eV": {"r²SCAN+rVV10": 3.69, "HSE06-D3(BJ)": 4.8}, "band_edges_from_the_vacuum_eV": {"r²SCAN+rVV10": {"highest_filled": -6.63, "lowest_empty": -2.94}, "HSE06-D3(BJ)": {"highest_filled": -7.3, "lowest_empty": -2.5}}, "dipole_e_Å": -0.87}, "binding": {"value": {"quantity": "adsorption energy of the whole precursor, which is negative where it binds", "eV": {"r²SCAN+rVV10": -1.09, "HSE06-D3(BJ)": -1.03, "optB88-vdW": -1.0, "rev-vdW-DF2": -0.67, "ωB97M-V": -1.23}, "agreement": "The slab's 5 methods with dispersion agree on the sign, and span 0.56 eV, or 51% of r²SCAN+rVV10's value."}, "held_by": "bonding of its Hf to an inhibitor's O, bonding of its Hf to the face's N and hydrogen bonding of its Cl to the face's H", "shortest_distances_Å": {"its Cl to the face's H": 2.16, "its Hf to the face's N": 2.39, "its Hf to an inhibitor's O": 2.22}, "height_of_its_Hf_above_the_undisturbed_layer's_highest_heavy_atom_Å": -1.8, "bader_charge_of_the_bound_molecule_e": -0.03}, "reactions": [{"sort": "exchange of its Cl with the face's N–H", "equation": "N–H* + HfCl₄ → N–HfCl₃* + HCl"}, {"sort": "an attack at the O that anchors the inhibitor, with a ligand going to the face's Si", "equation": "[C₂F₃O₂]* + HfCl₄ → Cl* + [C₂F₃O₂]HfCl₃", "outcome": "DFT converged a saddle, which in the learned potential leads from the whole precursor to the products. On the way in between the inhibitors, the potential found no hump that lay above both its own top of the reaction and a level 1.1 eV under the gas.", "values": [{"quantity": "energy of the saddle, from the layer and the gas apart", "eV": {"r²SCAN+rVV10": 0.95, "HSE06-D3(BJ)": 0.99, "optB88-vdW": 0.87, "rev-vdW-DF2": 1.15, "ωB97M-V": 0.8}, "agreement": "The slab's 5 methods with dispersion agree on the sign, and span 0.35 eV, or 37% of r²SCAN+rVV10's value."}, {"quantity": "barrier, from the bound precursor to the saddle", "eV": {"r²SCAN+rVV10": 2.04, "HSE06-D3(BJ)": 2.02, "optB88-vdW": 1.88, "rev-vdW-DF2": 1.83, "ωB97M-V": 2.03}, "agreement": "The slab's 5 methods with dispersion span 0.21 eV, or 10% of r²SCAN+rVV10's value."}, {"quantity": "reaction energy with all the products on the surface, from the layer and the gas apart", "eV": {"r²SCAN+rVV10": -0.11, "HSE06-D3(BJ)": -0.01, "optB88-vdW": -0.14, "rev-vdW-DF2": 0.2, "ωB97M-V": -0.23}, "agreement": "The slab's 5 methods with dispersion disagree on the sign, and span 0.43 eV, or 391% of r²SCAN+rVV10's value."}, {"quantity": "reaction energy with its last product in the gas, from the layer and the gas apart", "eV": {"r²SCAN+rVV10": 0.39, "HSE06-D3(BJ)": 0.34, "optB88-vdW": 0.45, "rev-vdW-DF2": 0.36, "ωB97M-V": 0.4}, "agreement": "The slab's 5 methods with dispersion agree on the sign, and span 0.11 eV, or 28% of r²SCAN+rVV10's value."}], "states": [{"state": "the reaction's top", "energy_eV": 0.95, "lengths_Å": {"Hf122–O115": 2.24, "Cl123–Si71": 2.22, "Hf122–Cl123": 2.65, "O115–Si71": 2.19}, "height_of_its_Hf_above_the_undisturbed_layer's_highest_heavy_atom_Å": -2.1, "bonded_neighbours_Å": {"Si71": "N66 1.77, N58 1.81, N70 1.83, O115 2.19, Cl123 2.22", "O115": "C116 1.33, Si71 2.19, Hf122 2.24", "Hf122": "O115 2.24, Cl126 2.31, Cl124 2.32, Cl125 2.37, Cl123 2.65, N70 2.46", "Cl123": "Si71 2.22, Hf122 2.65"}, "bader_charges_e": {"Si71": 3.08, "O115": -1.31, "Hf122": 2.47, "Cl123": -0.7}, "gap_eV": {"r²SCAN+rVV10": 3.6, "HSE06-D3(BJ)": 4.61}, "dipole_e_Å": -1.25}, {"state": "the products on the surface", "energy_eV": -0.11, "lengths_Å": {"Hf122–O115": 1.99, "Cl123–Si71": 2.03, "Hf122–Cl123": 3.64, "O115–Si71": 3.9}, "height_of_its_Hf_above_the_undisturbed_layer's_highest_heavy_atom_Å": -1.8, "bonded_neighbours_Å": {"Si71": "N66 1.73, N70 1.78, N58 1.79, Cl123 2.03", "O115": "C116 1.29, Hf122 1.99", "Hf122": "O115 1.99, Cl126 2.30, Cl124 2.30, Cl125 2.42, N72 2.52", "Cl123": "Si71 2.03"}, "bader_charges_e": {"Si71": 3.13, "O115": -1.28, "Hf122": 2.51, "Cl123": -0.77}, "gap_eV": {"r²SCAN+rVV10": 3.81, "HSE06-D3(BJ)": 4.91}, "dipole_e_Å": -1.22}, {"state": "the surface without what leaves", "energy_eV": 0.39, "lengths_Å": {"Cl123–Si71": 2.05}, "bonded_neighbours_Å": {"Si71": "N66 1.74, N70 1.77, N58 1.80, Cl123 2.05", "Cl123": "Si71 2.05"}, "bader_charges_e": {"Si71": 3.13, "Cl123": -0.78}, "gap_eV": {"r²SCAN+rVV10": 3.62, "HSE06-D3(BJ)": 4.74}, "dipole_e_Å": -0.72}]}], "rates": {"celsius": [150, 250, 350], "gas_pressure_Pa": 10, "log10_collisions_with_a_site_per_second": [4.2, 4.1, 4.1], "the_whole_molecule": {"vibrations": "estimated", "entropy_of_adsorption_J_per_mol_K_at_250_C_and_1_bar": -209, "desorption": {"log10_prefactor_per_second_at_250_C": 18.8, "arrhenius_activation_energy_eV_at_250_C": {"r²SCAN+rVV10": 1.09, "rev-vdW-DF2": 0.68, "optB88-vdW": 1.01, "HSE06-D3(BJ)": 1.03, "ωB97M-V": 1.23}, "log10_rate_constant_per_second": {"r²SCAN+rVV10": [5.8, 8.3, 10.0], "rev-vdW-DF2": [10.8, 12.3, "at once"], "optB88-vdW": [6.8, 9.1, 10.7], "HSE06-D3(BJ)": [6.5, 8.9, 10.5], "ωB97M-V": [4.1, 7.0, 8.9], "spread": [6.7, 5.3, null]}}, "log10_share_of_sites_taken_if_it_did_not_react": {"r²SCAN+rVV10": [-1.6, -4.2, -5.9], "rev-vdW-DF2": [-6.6, -8.2, -9.3], "optB88-vdW": [-2.7, -5.0, -6.6], "HSE06-D3(BJ)": [-2.4, -4.8, -6.4], "ωB97M-V": [-0.3, -2.8, -4.8], "spread": [6.3, 5.4, 4.5]}}, "reactions": [{"equation": "N–H* + HfCl₄ → N–HfCl₃* + HCl"}, {"equation": "[C₂F₃O₂]* + HfCl₄ → Cl* + [C₂F₃O₂]HfCl₃, where the inhibitor's group is in square brackets", "vibrations": "estimated", "over_its_transition_state_from_the_bound_molecule": {"log10_prefactor_per_second_at_250_C": 13.1, "log10_rate_constant_per_second": {"r²SCAN+rVV10": [-11.8, -7.0, -3.8], "rev-vdW-DF2": [-9.2, -4.9, -2.0], "optB88-vdW": [-9.8, -5.4, -2.4], "HSE06-D3(BJ)": [-11.5, -6.8, -3.6], "ωB97M-V": [-11.6, -6.9, -3.7], "spread": [2.6, 2.1, 1.8]}}, "log10_rate_per_site_per_second_if_it_were_the_only_reaction": {"r²SCAN+rVV10": [-13.4, -11.2, -9.7], "rev-vdW-DF2": [-15.8, -13.1, -11.3], "optB88-vdW": [-12.4, -10.4, -9.0], "HSE06-D3(BJ)": [-13.9, -11.6, -10.0], "ωB97M-V": [-11.9, -9.7, -8.5], "spread": [3.9, 3.4, 2.8]}}]}}, "on_the_layer_with_one_molecule_missing": {"the_layer_alone": {"room_above_the_roomiest_site_Å": 3.7, "gap_eV": {"r²SCAN+rVV10": 3.48, "HSE06-D3(BJ)": 4.63}, "band_edges_from_the_vacuum_eV": {"r²SCAN+rVV10": {"highest_filled": -6.25, "lowest_empty": -2.77}, "HSE06-D3(BJ)": {"highest_filled": -6.91, "lowest_empty": -2.28}}, "dipole_e_Å": -0.6}, "binding": {"value": {"quantity": "adsorption energy of the whole precursor, which is negative where it binds", "eV": {"r²SCAN+rVV10": -1.03, "HSE06-D3(BJ)": -1.05, "optB88-vdW": -1.04, "rev-vdW-DF2": -0.78, "ωB97M-V": -1.17}, "agreement": "The slab's 5 methods with dispersion agree on the sign, and span 0.39 eV, or 38% of r²SCAN+rVV10's value."}, "held_by": "bonding of its Hf to an inhibitor's O, bonding of its Hf to the face's N and hydrogen bonding of its Cl to the face's H", "shortest_distances_Å": {"its Cl to the face's H": 2.27, "its Hf to the face's N": 2.55, "its Hf to an inhibitor's O": 2.42}, "height_of_its_Hf_above_the_undisturbed_layer's_highest_heavy_atom_Å": -1.7, "bader_charge_of_the_bound_molecule_e": -0.01}, "reactions": [{"sort": "exchange of its Cl with the face's N–H", "equation": "N–H* + HfCl₄ → N–HfCl₃* + HCl", "outcome": "DFT converged a saddle, which in the learned potential leads from the whole precursor to the products. On the way in between the inhibitors, the potential found no hump that lay above both its own top of the reaction and a level 1.1 eV under the gas.", "values": [{"quantity": "energy of the saddle, from the layer and the gas apart", "eV": {"r²SCAN+rVV10": -0.14, "HSE06-D3(BJ)": -0.1, "optB88-vdW": -0.13, "rev-vdW-DF2": 0.14, "ωB97M-V": -0.16}, "agreement": "The slab's 5 methods with dispersion disagree on the sign, and span 0.30 eV, or 214% of r²SCAN+rVV10's value."}, {"quantity": "barrier, from the bound precursor to the saddle", "eV": {"r²SCAN+rVV10": 0.89, "HSE06-D3(BJ)": 0.96, "optB88-vdW": 0.91, "rev-vdW-DF2": 0.92, "ωB97M-V": 1.01}, "agreement": "The slab's 5 methods with dispersion span 0.12 eV, or 13% of r²SCAN+rVV10's value."}, {"quantity": "that top less the same reaction's on the clean face, each from its own reactants apart, in its own cell and at its own best site, which needn't be the same one", "eV": {"r²SCAN+rVV10": 1.15, "HSE06-D3(BJ)": 1.4, "optB88-vdW": 1.09, "rev-vdW-DF2": 1.21, "ωB97M-V": 1.16}, "agreement": "The slab's 5 methods with dispersion agree on the sign, and span 0.31 eV, or 27% of r²SCAN+rVV10's value."}, {"quantity": "reaction energy with all the products on the surface, from the layer and the gas apart", "eV": {"r²SCAN+rVV10": -0.35, "HSE06-D3(BJ)": -0.37, "optB88-vdW": -0.36, "rev-vdW-DF2": -0.06, "ωB97M-V": -0.52}, "agreement": "The slab's 5 methods with dispersion agree on the sign, and span 0.46 eV, or 131% of r²SCAN+rVV10's value."}, {"quantity": "reaction energy with its last product in the gas, from the layer and the gas apart", "eV": {"r²SCAN+rVV10": 0.05, "HSE06-D3(BJ)": -0.06, "optB88-vdW": 0.03, "rev-vdW-DF2": 0.23, "ωB97M-V": -0.13}, "agreement": "The slab's 5 methods with dispersion disagree on the sign, and span 0.36 eV, about a value near zero."}], "states": [{"state": "the reaction's top", "energy_eV": -0.14, "lengths_Å": {"Hf118–N94": 2.17, "N94–H96": 1.39, "Hf118–Cl119": 3.98, "H96–Cl119": 1.52}, "height_of_its_Hf_above_the_undisturbed_layer's_highest_heavy_atom_Å": -2.3, "bonded_neighbours_Å": {"N94": "H95 1.02, Si62 1.74, Hf118 2.17", "H96": "Cl119 1.52", "Hf118": "N94 2.17, N91 2.44, Cl122 2.31, Cl120 2.34, Cl121 2.40, O106 2.36", "Cl119": "H96 1.52"}, "bader_charges_e": {"N94": -1.7, "H96": 0.43, "Hf118": 2.52, "Cl119": -0.59}, "gap_eV": {"r²SCAN+rVV10": 2.82, "HSE06-D3(BJ)": 3.93}, "dipole_e_Å": -1.27}, {"state": "the products on the surface", "energy_eV": -0.35, "lengths_Å": {"Hf118–N94": 2.06, "N94–H96": 3.2, "Hf118–Cl119": 4.15, "H96–Cl119": 1.31}, "height_of_its_Hf_above_the_undisturbed_layer's_highest_heavy_atom_Å": -2.4, "bonded_neighbours_Å": {"N94": "H95 1.02, Si62 1.69, Hf118 2.06", "H96": "Cl119 1.31", "Hf118": "N94 2.06, N91 2.44, O106 2.29, Cl122 2.32, Cl121 2.42, Cl120 2.42", "Cl119": "H96 1.31"}, "bader_charges_e": {"N94": -1.78, "H96": 0.35, "Hf118": 2.53, "Cl119": -0.37}, "gap_eV": {"r²SCAN+rVV10": 2.81, "HSE06-D3(BJ)": 3.91}, "dipole_e_Å": -1.14}, {"state": "the surface without what leaves", "energy_eV": 0.05, "lengths_Å": {"Hf118–N94": 2.07}, "height_of_its_Hf_above_the_undisturbed_layer's_highest_heavy_atom_Å": -2.4, "bonded_neighbours_Å": {"N94": "H95 1.02, Si62 1.69, Hf118 2.07", "Hf118": "N94 2.07, N91 2.47, Cl122 2.33, Cl120 2.37, Cl121 2.42, O106 2.35"}, "bader_charges_e": {"N94": -1.78, "Hf118": 2.53}, "gap_eV": {"r²SCAN+rVV10": 2.93, "HSE06-D3(BJ)": 4.04}, "dipole_e_Å": -1.2}], "positions_Å": {"the reaction's top": "Si62 6.45 1.76 12.60; N91 9.08 3.05 14.01; N94 6.16 2.54 14.13; H95 5.25 2.99 14.18; H96 5.71 1.39 14.76; O106 6.77 5.37 14.61; Hf118 7.38 3.37 15.72; Cl119 5.17 0.08 15.32; Cl120 8.27 1.35 16.48; Cl121 8.99 4.95 16.55; Cl122 5.59 3.44 17.18"}}, {"sort": "an attack at the O that anchors the inhibitor, with a ligand going to the face's Si", "equation": "[C₂F₃O₂]* + HfCl₄ → Cl* + [C₂F₃O₂]HfCl₃"}], "rates": {"celsius": [150, 250, 350], "gas_pressure_Pa": 10, "log10_collisions_with_a_site_per_second": [4.2, 4.1, 4.1], "the_whole_molecule": {"vibrations": "estimated", "entropy_of_adsorption_J_per_mol_K_at_250_C_and_1_bar": -199, "desorption": {"log10_prefactor_per_second_at_250_C": 18.3, "arrhenius_activation_energy_eV_at_250_C": {"r²SCAN+rVV10": 1.06, "rev-vdW-DF2": 0.81, "optB88-vdW": 1.07, "HSE06-D3(BJ)": 1.09, "ωB97M-V": 1.21}, "log10_rate_constant_per_second": {"r²SCAN+rVV10": [5.6, 8.0, 9.7], "rev-vdW-DF2": [8.6, 10.5, 11.7], "optB88-vdW": [5.5, 7.9, 9.6], "HSE06-D3(BJ)": [5.3, 7.8, 9.5], "ωB97M-V": [3.9, 6.6, 8.5], "spread": [4.7, 3.9, 3.2]}}, "log10_share_of_sites_taken_if_it_did_not_react": {"r²SCAN+rVV10": [-1.5, -3.9, -5.6], "rev-vdW-DF2": [-4.4, -6.3, -7.6], "optB88-vdW": [-1.3, -3.8, -5.5], "HSE06-D3(BJ)": [-1.2, -3.7, -5.4], "ωB97M-V": [-0.2, -2.5, -4.4], "spread": [4.2, 3.8, 3.2]}}, "reactions": [{"equation": "N–H* + HfCl₄ → N–HfCl₃* + HCl", "vibrations": "calculated and from the clean face and estimated", "over_its_transition_state_from_the_bound_molecule": {"log10_prefactor_per_second_at_250_C": 13.1, "arrhenius_activation_energy_eV_at_250_C": {"r²SCAN+rVV10": 0.88, "rev-vdW-DF2": 0.91, "optB88-vdW": 0.9, "HSE06-D3(BJ)": 0.95, "ωB97M-V": 1.0}, "log10_rate_constant_per_second": {"r²SCAN+rVV10": [2.6, 4.6, 6.0], "rev-vdW-DF2": [2.3, 4.3, 5.8], "optB88-vdW": [2.4, 4.4, 5.8], "HSE06-D3(BJ)": [1.8, 4.0, 5.5], "ωB97M-V": [1.2, 3.5, 5.0], "spread": [1.4, 1.1, 1.0]}}, "log10_reverse_rate_constant_per_second": {"r²SCAN+rVV10": [10.9, 11.3, 11.5], "rev-vdW-DF2": [11.0, 11.4, 11.6], "optB88-vdW": [10.7, 11.1, 11.4], "HSE06-D3(BJ)": [10.1, 10.7, 11.0], "ωB97M-V": [9.1, 9.8, 10.3], "spread": [1.9, 1.6, 1.3]}, "desorption_of_its_by_product": {"log10_prefactor_per_second_at_250_C": 15.8, "arrhenius_activation_energy_eV_at_250_C": {"r²SCAN+rVV10": 0.34, "optB88-vdW": 0.33, "ωB97M-V": 0.34}, "log10_rate_constant_per_second": {"r²SCAN+rVV10": [11.7, 12.5, 13.0], "rev-vdW-DF2": ["at once", "at once", "at once"], "optB88-vdW": [11.8, 12.6, 13.1], "HSE06-D3(BJ)": [12.7, "at once", "at once"], "ωB97M-V": [11.7, 12.5, 13.0]}}, "log10_chance_that_a_colliding_molecule_reacts_before_it_leaves": {"r²SCAN+rVV10": [-3.1, -3.5, -3.7], "rev-vdW-DF2": [-6.3, -6.1, -5.9], "optB88-vdW": [-3.1, -3.5, -3.8], "HSE06-D3(BJ)": [-3.5, -3.8, -4.0], "ωB97M-V": [-2.7, -3.2, -3.5], "spread": [3.6, 2.9, 2.4]}, "log10_rate_per_site_per_second_if_it_were_the_only_reaction": {"r²SCAN+rVV10": [1.1, 0.6, 0.4], "rev-vdW-DF2": [-2.1, -2.0, -1.9], "optB88-vdW": [1.0, 0.6, 0.3], "HSE06-D3(BJ)": [0.7, 0.3, 0.1], "ωB97M-V": [1.0, 0.9, 0.6], "spread": [3.2, 2.9, 2.5]}}, {"equation": "[C₂F₃O₂]* + HfCl₄ → Cl* + [C₂F₃O₂]HfCl₃, where the inhibitor's group is in square brackets", "vibrations": "estimated", "over_its_transition_state_from_the_bound_molecule": {"log10_prefactor_per_second_at_250_C": 13.1, "log10_rate_constant_per_second": {"r²SCAN+rVV10": [-11.3, -6.6, -3.4], "rev-vdW-DF2": [-9.6, -5.2, -2.3], "optB88-vdW": [-9.7, -5.3, -2.4], "HSE06-D3(BJ)": [-10.9, -6.4, -3.2], "ωB97M-V": [-11.4, -6.7, -3.5], "spread": [1.8, 1.5, 1.2]}}, "log10_rate_per_site_per_second_if_it_were_the_only_reaction": {"r²SCAN+rVV10": [-12.7, -10.5, -9.0], "rev-vdW-DF2": [-14.0, -11.6, -9.9], "optB88-vdW": [-11.0, -9.2, -7.9], "HSE06-D3(BJ)": [-12.1, -10.0, -8.6], "ωB97M-V": [-11.6, -9.3, -8.0], "spread": [3.0, 2.4, 2.0]}}]}}, "run_times": ["annealing of the layer with the learned potential PET-MAD and D3(BJ), 2 runs (117 to 121 atoms): 487 to 750 s each on 16 vCPUs (AMD EPYC).", "search for the precursor's poses on the layer with the learned potential PET-MAD and D3(BJ), 2 runs (122 to 126 atoms): 509 to 846 s each on 16 vCPUs (AMD EPYC).", "search for the precursor's reaction in the layer with the learned potential PET-MAD and D3(BJ), 4 runs (122 to 126 atoms): 2,425 to 3,452 s each on 16 vCPUs (AMD EPYC).", "r²SCAN+rVV10 relaxation of a molecule in the DFT code, with the learned potential PET-MAD choosing the steps, 6 runs (2 to 11 atoms): 24 to 168 s each on 8 vCPUs (AMD EPYC, Intel Xeon).", "r²SCAN+rVV10 single point of a molecule in the DFT code, with a search for lower electronic states, 6 runs (2 to 11 atoms): 28 to 231 s each on 8 vCPUs (AMD EPYC, Intel Xeon).", "r²SCAN+rVV10 relaxation, with the learned potential PET-MAD choosing the steps, 21 runs (111 to 126 atoms): 19 to 249 s each on 16 vCPUs (AMD EPYC, Intel Xeon).", "anneals by molecular dynamics, and relaxations with a learned potential, and not DFT, 6 runs (122 to 126 atoms): 51 to 211 s each on one shared H100.", "r²SCAN+rVV10 single point, with a search for lower electronic states, 17 runs (111 to 126 atoms): 47 to 300 s each on 16 vCPUs (AMD EPYC, Intel Xeon).", "r²SCAN+rVV10 search for a saddle in the DFT code, with the learned potential PET-MAD choosing the steps, 8 runs (122 to 126 atoms): 70 to 412 s each on 16 vCPUs (AMD EPYC, Intel Xeon).", "search for a free molecule's chelates with the learned potential PET-MAD and D3(BJ), 4 runs (11 atoms): 33 to 56 s each on 8 vCPUs (Intel Xeon).", "rev-vdW-DF2 single point, with a search for lower electronic states, 3 runs (117 to 121 atoms): 34 to 425 s each on 16 vCPUs (AMD EPYC, Intel Xeon).", "optB88-vdW single point, with a search for lower electronic states, 3 runs (117 to 121 atoms): 59 to 445 s each on 16 vCPUs (AMD EPYC, Intel Xeon).", "HSE06-D3(BJ) single point, with a search for lower electronic states, 3 runs (117 to 121 atoms): 164 to 515 s each on 16 vCPUs (Intel Xeon).", "ωB97M-V single point, with a search for lower electronic states, 3 runs (117 to 121 atoms): 484 to 2,202 s each on 16 vCPUs (AMD EPYC, Intel Xeon).", "rev-vdW-DF2 single point of a molecule in the DFT code, with a search for lower electronic states, 4 runs (2 to 11 atoms): 21 to 142 s each on 8 vCPUs (Intel Xeon).", "optB88-vdW single point of a molecule in the DFT code, with a search for lower electronic states, 4 runs (2 to 11 atoms): 24 to 147 s each on 8 vCPUs (AMD EPYC, Intel Xeon).", "HSE06-D3(BJ) single point of a molecule in the DFT code, with a search for lower electronic states, 2 runs (2 to 5 atoms): 23 to 54 s each on 8 vCPUs (AMD EPYC, Intel Xeon).", "ωB97M-V single point of a molecule in the DFT code, with a search for lower electronic states, 2 runs (2 to 5 atoms): 53 to 119 s each on 8 vCPUs (AMD EPYC, Intel Xeon).", "HSE06-D3(BJ) single point of a molecule in the DFT code, with a search for lower electronic states, 2 runs (11 atoms): 40 to 47 s each on 16 vCPUs (Intel Xeon).", "ωB97M-V single point of a molecule in the DFT code, with a search for lower electronic states, 2 runs (11 atoms): 105 to 142 s each on 16 vCPUs (Intel Xeon).", "rev-vdW-DF2 single points on 7 structures in the DFT code, with a search for lower electronic states, 2 runs (122 to 126 atoms): 311 to 414 s each on 16 vCPUs (AMD EPYC).", "optB88-vdW single points on 7 structures in the DFT code, with a search for lower electronic states, 2 runs (122 to 126 atoms): 345 to 859 s each on 16 vCPUs (Intel Xeon).", "HSE06-D3(BJ) single points on 7 structures in the DFT code, with a search for lower electronic states, 2 runs (122 to 126 atoms): 1,623 to 3,615 s each on 16 vCPUs (Intel Xeon).", "ωB97M-V single points on 7 structures in the DFT code, with a search for lower electronic states, 2 runs (122 to 126 atoms): 4,743 to 13,264 s each on 16 vCPUs (AMD EPYC, Intel Xeon).", "r²SCAN+rVV10 force constants by finite differences in the DFT code, 2 runs (117 to 122 atoms): 305 to 967 s each on 16 vCPUs (AMD EPYC, Intel Xeon).", "r²SCAN+rVV10 force constants by finite differences in the DFT code (5 atoms): 237 s on 8 vCPUs (Intel Xeon)."]}